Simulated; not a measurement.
{"formula": "Ca2Rh3PtSi4", "space_group": "P-4m2", "property": "Bader charges", "method": {"name": "r²SCAN, with Bader's analysis of the density", "program": "our DFT code", "known_error": "In our tests on over 100 crystals, our DFT code's and VASP's mean charges of an element differed by 0.01 e in the median, and by about 0.3 e at most, in perchlorates, where our DFT code's match a calculation with all the electrons."}, "notes": ["Sites are numbered by element in the order of the structure's list, and are given only where an element's atoms differ by 0.05 e or more.", "A Bader charge is not an oxidation state: in a salt it's usually smaller, and in an alloy it also counts how the atoms share the space.", "Our own script averages the atoms' charges, and gives any maximum of the density on a bond between two like atoms of a non-metal or metalloid to those atoms.", "Electrons between the atoms, as in an electride, count as an atom's unless the density has a maximum there.", "The values leave out spin–orbit coupling."], "structure": {"cell": {"a": 4.076, "c": 10.065}, "sites": [["Ca", "2g", 0, 0.5, 0.2557], ["Rh", "1a", 0, 0, 0], ["Rh", "2g", 0, 0.5, 0.6273], ["Pt", "1b", 0.5, 0.5, 0], ["Si", "1c", 0.5, 0.5, 0.5], ["Si", "1d", 0, 0, 0.5], ["Si", "2g", 0, 0.5, 0.8672]], "relaxed_in": "r²SCAN", "starting_structure": "a calculated one from the Alexandria database"}, "values": {"mean_charges_e": {"Ca": 1.41, "Rh": -1.28, "Pt": -1.43, "Si": 0.61}, "charges_of_unlike_sites_e": {"Rh1": -0.78, "Rh2": -1.53}, "mean_basin_volumes_Å3": {"Ca": 12.6, "Rh": 21.4, "Pt": 23.0, "Si": 13.7}}, "ground_state": {"method": "r²SCAN", "program": "our DFT code", "energy_above_hull_meV_per_atom": 89, "magnetic_order": "none"}, "run_times": {"this_property": ["Our DFT code, r²SCAN single point with Bader charges (10 atoms, 576 k-points): 51 s on 4 vCPUs (Intel Xeon)."]}}